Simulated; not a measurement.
{"formula": "K4Ge(P2S6)2", "space_group": "C2/c", "property": "relaxed structure and ground state", "method": {"name": "HSEsol", "program": "dft", "in_general": "The crystal is relaxed with density functional theory in a plane-wave PAW code, using HSEsol, a hybrid of PBEsol with a quarter of exact exchange at short range, with spin. DFT starts from a learned potential's guess (PET-MAD or PET-OMat) where that lies near the starting structure, and from the starting structure too where the guess goes far. A few collinear magnetic orders are tried wherever a moment survives, and the relaxation keeps the starting symmetry unless such an order lowers it. All this is at 0 K, for perfectly ordered crystals, without zero-point energy, spin–orbit coupling, a Hubbard U or long-range dispersion forces. Here r²SCAN relaxes each crystal first and searches its magnetic orders. HSEsol then relaxes it again on a coarser k-mesh, and its energy is corrected to the usual mesh by the change that r²SCAN shows between the two. In HSE06, where we tested it, that leaves an error of about 2 meV per atom in an insulator, and up to 20 in a metal. Where both functionals give a crystal no moments and a gap of over 0.15 eV, and r²SCAN shows that the coarser mesh displaces its structure, that is corrected in the same way.", "caveats": ["HSEsol keeps HSE06's screening length, which HSE06's authors chose partly by its agreement with 13 solids' measured band gaps, and this crystal may have been among them."]}, "structure": {"cell": {"a": 12.169, "b": 7.903, "c": 23.167, "beta": 100.48}, "sites": [["K", "8f", 0.1005, 0.084, 0.1823], ["K", "8f", 0.1872, 0.4798, 0.5444], ["Ge", "4e", 0, 0.5418, 0.25], ["P", "8f", 0.0975, 0.2913, 0.8743], ["P", "8f", 0.1466, 0.4362, 0.3829], ["S", "8f", 0.038, 0.307, 0.4183], ["S", "8f", 0.0633, 0.3229, 0.6794], ["S", "8f", 0.0787, 0.2109, 0.9515], ["S", "8f", 0.1412, 0.3777, 0.2918], ["S", "8f", 0.1937, 0.1628, 0.8294], ["S", "8f", 0.1957, 0.0772, 0.5783]], "relaxed_in": "HSEsol", "starting_structure": "a measured one from the Crystallography Open Database", "before_relaxation": {"space_group": "C2/c", "cell": {"a": 12.169, "b": 7.838, "c": 23.185, "beta": 100.19}, "sites": [["K", "8f", 0.0974, 0.0821, 0.1841], ["K", "8f", 0.1862, 0.4786, 0.5458], ["Ge", "4e", 0, 0.5367, 0.25], ["P", "8f", 0.0955, 0.2906, 0.874], ["P", "8f", 0.1473, 0.4357, 0.3834], ["S", "8f", 0.0406, 0.3019, 0.4192], ["S", "8f", 0.0655, 0.3275, 0.6797], ["S", "8f", 0.0764, 0.2097, 0.9511], ["S", "8f", 0.1413, 0.3722, 0.2922], ["S", "8f", 0.1899, 0.159, 0.8285], ["S", "8f", 0.1951, 0.0711, 0.5783]]}}, "values": {"volume_Å3_per_atom": 26.08, "density_g_per_cm3": 2.24, "formation_energy_eV_per_atom": -0.748, "band_gap_eV": 3.25, "least_direct_gap_eV": 3.32, "magnetic_order": "none"}, "measured": ["Measured at an unlisted temperature: a = 12.169 Å, b = 7.838 Å, c = 23.185 Å and β = 100.19° (Morris et al., Journal of the American Chemical Society, 2012; COD 4119038). The relaxed volume is 0.7% larger. In the measured cell, the relaxed fractional coordinates put every atom within 0.07 Å of its measured place."], "notes_on_the_results": {"notes": ["Relaxed K₄Ge(P₂S₆)₂: space group C2/c, 42 atoms in the primitive cell, 26.08 Å³ per atom, 2.24 g/cm³", "Neighbours: K1 has 8 S at 3.13 to 3.91 Å [1 more S at 4.04 Å]. K2 has 10 S (7 at 3.27 to 3.46 and 3 at 3.89 to 4.00 Å) [2 more S at 4.78 to 4.89 Å]. Ge has 4 S (2 at 2.21 and 2 at 2.23 Å) [GeS₄ tetrahedron, angles 105 to 122°]. P1 and P2 have 3 S at 1.95 to 2.15 Å and 1 P at 2.23 Å. S1 and S6 have 1 P at 1.96 to 1.97 Å and 3 K at 3.13 to 3.46 Å. S2 has 1 P at 2.13 Å, 1 Ge at 2.21 Å (P–S–Ge 95°) and 2 K at 3.25 and 3.91 Å. S3 and S5 have 1 P at 1.95 to 1.98 Å and 3 K (2 at 3.26 to 3.37 and 1 at 3.89 to 3.91 Å). S4 has 1 P at 2.15 Å, 1 Ge at 2.23 Å (P–S–Ge 101°) and 3 K (1 at 3.41, 1 at 3.49 and 1 at 3.88 Å). The shortest K–P distance is 3.70 Å.", "Formation energy: −0.748 eV per atom, from bcc K (space group Im-3m), Ge (space group Fd-3m), black P (space group Cmce; measured enthalpies usually start from red P or else from white P, which lies higher) and orthorhombic S₈ (space group Fddd).", "Magnetism: no moments.", "r²SCAN had relaxed the crystal to 26.76 Å³ per atom.", "Band gap (HSEsol): 3.25 eV, indirect, from a point near k = (0.45, 0.03, −0.56) to a point near k = (0, 0.18, 0). At their nearest, the two edges' k-points lie 0.28 Å⁻¹ apart. The least direct gap is 3.32 eV, at Γ. On this structure r²SCAN's gap is 2.60 eV, and its least direct gap is 2.65 eV. Here k is in the reciprocal axes of the conventional cell."]}, "run_times": {"this_calculation": ["The learned potential PET-MAD, first guess at the structure, which DFT may not use (42 atoms): 14 s on 4 vCPUs (AMD EPYC).", "r²SCAN single point, 3 runs (42 atoms): from 13 s to 46 s (both of those: 36 k-points) on 16 vCPUs, summing to 81 s.", "r²SCAN single point (42 atoms, 9 k-points): 14 s on 4 vCPUs (AMD EPYC).", "r²SCAN relaxation (42 atoms, 12 k-points, 6 steps): 21 s on 16 vCPUs (AMD EPYC).", "HSEsol relaxation (42 atoms, 9 k-points, 6 steps): 8.1 min on 32 vCPUs (AMD EPYC).", "r²SCAN single point with band energies, 3 runs (42 atoms, 12 k-points): from 24 s (bands at 30 k-points) to 30 s (bands at 40 k-points) on 16 vCPUs, summing to 81 s.", "HSEsol single point with band energies (42 atoms, 9 k-points, bands at 2 k-points): 10 min on 32 vCPUs (AMD EPYC).", "Together these used 11 vCPU-hours."]}}